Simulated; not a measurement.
{"formula": "Cu5Mn2(PO4)4(OH)2", "space_group": "P-1", "property": "a calculation that gave no result", "of": {"calculation": "magnetocrystalline anisotropy", "settings": {"functional": "r2SCAN", "self-consistent": false}}, "method": {"name": "magnetocrystalline anisotropy, for the crystal as relaxed in r²SCAN+U (U = 3 eV on Cu and 1.7 eV on Mn)", "program": "dft"}, "notes": ["The remaining notes are on the crystal's structure and ground state.", "In our tests on ten oxides and oxychlorides of divalent Cu, the gap in r²SCAN with a U missed measured ones by 0.4 eV on average, and was from 1.0 too narrow to 0.4 too wide.", "r²SCAN+U can choose the wrong magnetic order, or give one to a crystal that really has none.", "Where Cu is beyond divalent, the gap and the moments can be false: r²SCAN with a U gave both to LaCuO₃, whose films are paramagnetic metals (Wang et al., arXiv:2504.07369, 2025)."], "caution": "The crystal's structure or ground state is in some doubt; see the notes after the results.", "structure": {"cell": {"a": 5.363, "b": 7.556, "c": 8.841, "alpha": 108.41, "beta": 95.78, "gamma": 101.39}, "sites": [["Cu", "1a", 0, 0, 0], ["Cu", "2i", 0.2421, 0.4738, 0.39], ["Cu", "2i", 0.2711, 0.1035, 0.5005], ["Mn", "2i", 0.4516, 0.7118, 0.0211], ["H", "2i", 0.3438, 0.4369, 0.6621], ["P", "2i", 0.0019, 0.7135, 0.1997], ["P", "2i", 0.3396, 0.842, 0.7337], ["O", "2i", 0.0049, 0.1303, 0.6389], ["O", "2i", 0.0971, 0.6902, 0.632], ["O", "2i", 0.1146, 0.8073, 0.0799], ["O", "2i", 0.1792, 0.5859, 0.2232], ["O", "2i", 0.2785, 0.4045, 0.873], ["O", "2i", 0.2742, 0.0004, 0.875], ["O", "2i", 0.3929, 0.3791, 0.558], ["O", "2i", 0.4681, 0.251, 0.1972], ["O", "2i", 0.4686, 0.9511, 0.6299]], "relaxed_in": "r²SCAN+U (U = 3 eV on Cu and 1.7 eV on Mn)", "starting_structure": "a measured one from the Crystallography Open Database"}, "ground_state": {"method": "r²SCAN+U", "program": "dft", "energy_above_hull_meV_per_atom": 1, "magnetic_order": "antiferromagnetic"}, "notes_on_the_results": {"notes": ["The anisotropy is not settled, since the spins' response to spin–orbit coupling comes out unstable. An unstable response may be the method's fault, or the calculated collinear order may be no minimum.", "The remaining notes are on the crystal's structure and ground state.", "In its magnetic order, a distortion shifts atoms by up to 0.01 Å, which is averaged out in the structure that is given."]}, "run_times": {"this_calculation": ["r²SCAN single point with force-theorem magnetic anisotropy, stopped by an error, 3 runs (62 atoms, 18 k-points, spin-polarised): 5.8 to 10 min each on 16 vCPUs (AMD EPYC), summing to 22 min."]}}